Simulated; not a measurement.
{"formula": "Tb2S3", "space_group": "Pnma", "property": "point defect", "of": {"defect": "interstitial S"}, "method": {"name": "DD-RSH-CAM supercell at one k-point, with the atoms held where r²SCAN left them after a search in PBEsol, and corrected for its size", "program": "VASP 6.6.1, with our DFT code for the band gap and the permittivities, and pydefect 0.10.1 for the correction"}, "notes": ["Charges from +2 to −2 were calculated, in a supercell of 60 atoms whose images lie 10.5 Å apart. There, at one mean-value k-point, away from Γ, VASP relaxed 19 defect structures with PBEsol, and then, with r²SCAN, the best at each charge that the defect held. A relaxation stops, often at its first step in the second functional, once it is predicted to gain under 4 meV more in the first or 8 meV in the second, and that gain is counted. One that runs out of steps may have up to 50 meV left. The size correction (after Kumagai and Oba) uses a static permittivity of 16.9 to 18.4 by axis.", "Only its likeliest places were calculated, so a lower one may have been missed. Only the nearest neighbours are listed, so longer bonds may be left out.", "The remaining notes are on the crystal's structure and ground state.", "Tb is calculated as trivalent, with its 4f electrons held in the core, so their moment and levels are left out. Its PAW file is pslibrary's, regenerated with an added f projector that was set by agreement with VASP."], "structure": {"cell": {"a": 10.676, "b": 3.886, "c": 10.503}, "sites": [["Tb", "4c", 0.01, 0.25, 0.1866], ["Tb", "4c", 0.1919, 0.25, 0.504], ["S", "4c", 0.1193, 0.25, 0.9444], ["S", "4c", 0.2724, 0.25, 0.1961], ["S", "4c", 0.454, 0.25, 0.8731]], "relaxed_in": "r²SCAN", "starting_structure": "a calculated one from the Materials Project"}, "values": {"host_band_gap_eV": 1.49, "stable_charges": [2, 0], "transition_levels": [{"charges": "+2/0", "above_valence_band_eV": 0.9, "below_conduction_band_eV": 0.59}]}, "ground_state": {"method": "r²SCAN", "program": "our DFT code", "energy_above_hull_meV_per_atom": 0, "magnetic_order_without_4f_moments": "none"}, "notes_on_the_results": {"notes": ["VASP then ran DD-RSH-CAM on three of the defect's structures and on the perfect cell, with the atoms held. Those are the states that were stable in r²SCAN or might become so, and the hybrid hasn't tested any other charge. The valence-band top is the perfect cell's highest level, moved by r²SCAN's step from its k-point to the true top, and the gap of 1.5 eV is DD-RSH-CAM's by our DFT code. The 4f electrons of Tb are held in the core, so any band edge, level or trapping that they would bring is left out. DD-RSH-CAM's share of exact exchange falls from 100% at short range to 14% at long range, which is the inverse of the crystal's electronic permittivity, and is half way between at 0.4 Å.", "As the Fermi level rises through the gap, the defect's charge goes from +2 to 0. (+2/0) lies 0.90 eV above the valence-band top and 0.59 eV below the conduction-band bottom. It takes more than one electron at once (negative U), and there the charge +1 lies 0.20 eV higher. No negative state was found to be stable in the gap.", "Counting from the valence-band top, the study from r²SCAN's energies, in HSE06's gap of 1.3 eV, has (+2/0) at 0.69 eV. That puts (+2/0) 0.64 eV below HSE06's conduction-band bottom.", "At a charge of 0, it has 2 S at 2.15 to 2.59 Å and 1 Tb at 2.56 Å. At a charge of +2, it has 2 S at 2.09 Å.", "The remaining notes are on the crystal's structure and ground state.", "At its size, the gap in r²SCAN is typically 20 to 40% too narrow, by our tests, and can be under half the real one."], "on_the_method": {"known_error": "This sort of defect wasn't checked systematically, but donors' levels deeper than 0.1 eV were 0.4 eV from measured ones on average, and anion vacancies' 0.2 eV."}}, "run_times": {"this_property": ["Our DFT code, r²SCAN DFPT permittivity and Born charges with their ground state (20 atoms, 72 k-points, 432-point k-mesh for the field's response in a reduced basis): 5.8 min on 16 vCPUs (AMD EPYC).", "Our DFT code, RPA@r²SCAN dielectric matrix at one q-point with its ground state (20 atoms, 2 k-points, 1,818 empty bands, 150 eV screening cutoff): 2.0 min on 16 vCPUs (Intel Xeon).", "Our DFT code, DD-RSH-CAM single point (20 atoms, 32 k-points): 2.7 min on 32 vCPUs (Intel Xeon).", "Our DFT code, r²SCAN single point (20 atoms, 24 k-points): 10 s on 4 vCPUs (AMD EPYC).", "Our DFT code, HSE06 single point (20 atoms, 32 k-points): 84 s on 32 vCPUs (AMD EPYC).", "Our DFT code, r²SCAN single point with band energies (20 atoms, 48 k-points, bands at 4 k-points): 20 s on 4 vCPUs (AMD EPYC).", "Our DFT code, r²SCAN DFPT Γ-point phonons, permittivity and Born charges with their ground state (20 atoms, 72 k-points, 432-point k-mesh for the field's response in a reduced basis): 13 min on 16 vCPUs (AMD EPYC).", "pydefect, finite-size charge corrections, 19 runs: 2 to 3 s each on 4 vCPUs, summing to 52 s.", "Its runs, timed or not, include those on the perfect crystal, and the semilocal search for the defect's structures."]}}